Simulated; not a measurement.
{"formula": "Sc3CrRu4", "space_group": "P4/mmm", "property": "altermagnetism and spin splitting", "method": {"name": "r²SCAN", "program": "dft", "known_error": "Its classing of a given order agreed with a second analysis for all 137 antiferromagnets in our tests, so it is as sure as the calculated order and structure."}, "notes": ["In the calculated order, spins are opposed in half of the Cr–Cr pairs at 3.13 Å and in all at 4.43 Å. The real crystal's pattern can be another.", "The remaining notes are on the crystal's structure and ground state.", "r²SCAN puts the magnetic metals Cr, Fe and Co too low in energy beside many of their compounds, so one that has been made can seem unstable, most of all where that element is among its competing phases.", "r²SCAN can give a metal moments that are too large, or that the real one lacks, and can choose the wrong order."], "structure": {"cell": {"a": 3.13, "c": 12.621}, "sites": [["Sc", "1a", 0, 0, 0], ["Sc", "2g", 0, 0, 0.2546], ["Cr", "1b", 0, 0, 0.5], ["Ru", "2h", 0.5, 0.5, 0.1292], ["Ru", "2h", 0.5, 0.5, 0.3881]], "relaxed_in": "r²SCAN", "starting_structure": "a calculated one from the Alexandria database"}, "values": {"is_altermagnet": false, "largest_spin_moment_within_a_sphere_μB": 2.26}, "ground_state": {"method": "r²SCAN", "program": "dft", "energy_above_hull_meV_per_atom": 46, "magnetic_order": "antiferromagnetic"}, "notes_on_the_results": {"notes": ["It isn't an altermagnet, since a translation takes one spin's atoms to the other's, which makes the two spins' bands the same at every k-point. None of the orders that were searched is one."]}}